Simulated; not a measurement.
{"reaction": "WF5(hmds) → WF5 + hmds", "what": "Loss of hmds from (bis(trimethylsilyl)amido)pentafluorotungsten as a radical, in the gas", "ligands": {"hmds": "bis(trimethylsilyl)amido"}, "about": "Each species is calculated as one uncharged molecule in vacuum, in its lowest form found, whatever its form in a real solid, liquid or vapour. Molecules are chosen to fill series, and some have never been made.", "series": ["Loss of X from WF5X as a radical, in the gas"], "method": {"program": "The DFT code, in Gaussian basis sets, with all electrons and scalar relativity (X2C).", "structures": "Shapes, conformers and spins were searched with the learned potential OrbMol-v2. The lowest few of each spin were then relaxed in PBE0-D3(BJ), which also gave the harmonic vibrations. That used x2c-TZVPPall on C and H, and the energies' basis on other atoms.", "energies": "Single points on those structures, each with a search for lower electronic states, in x2c-TZVPPall (quadruple zeta from K on) with added diffuse functions, and with no counterpoise correction. Open shells are unrestricted, and so is a singlet where that lowers it. Each species has the spin that is lowest in ωB97M-V, which is the main method. ωB97M(2) is a double hybrid. Its second-order term can fail badly for a partly filled d shell, above all in the first row.", "CCSD(T)": "On restricted Hartree–Fock orbitals, in x2c-TZVPPall, plus MP2's change on going to x2c-QZVPPall with added diffuse functions. Hf to Hg instead have cc-pwCVTZ-PP and cc-pwCVQZ-PP, with core potentials. The valence is correlated, with any shells just under it, and the rest is frozen. It isn't extrapolated to a complete basis.", "thermal_terms": "An ideal gas at 1 bar, of rigid rotors with PBE0-D3(BJ)'s unscaled harmonic vibrations. The entropy of modes under about 100 cm⁻¹ is damped by Grimme's formula. Only one conformer counts, so entropies and free energies of floppy molecules are rough. All the methods share these terms, and the spin–orbit shift.", "charges_and_bond_orders": "Intrinsic charges and spin populations come from the DFT code's own form of intrinsic atomic orbitals, and bond orders are Wiberg–Mayer indices in similar orbitals.", "spin_orbit_coupling": "Its shift is that of self-consistent two-component PBE0, in a triple-zeta basis with spin–orbit core potentials on heavy atoms. A light degenerate radical has its first-order lowering instead, and a free F, Cl or Br atom has its hydride's shift plus that lowering (an atom's from the DFT code's built-in PBE atom)."}, "check_against_measurements": "This reaction counts as unchecked, as the check had too few cases like it. On 30 measured transition metals' bond enthalpies (nearly all to F, Cl or methyl, and none of them to Zr or Hf), ωB97M-V is off by a mean of 18 kJ/mol (4.8%), and passes the marks that were set beforehand.", "check_of_the_search": "Of 139 random reactions that were searched again, with 2.5 times the effort and other random starts, 0 of 263 species and 2 of 32 saddles came out over 4 kJ/mol lower. The largest fall in a barrier was 41 kJ/mol (13%). The reaction enthalpies moved by a mean of 0.1 kJ/mol (0.04%). That leaves out 1 whose repeat hadn't ended.", "doubts": ["Some of these results are doubtful; see the notes after them."], "products_less_reactants": {"enthalpy_at_298_K_kJ_per_mol": {"ωB97M-V": 340.5, "PBE0-D3(BJ)": 341.8, "r²SCAN-D4": 362.3, "ωB97M(2)": 367.9, "CCSD(T)": 367.5}, "agreement": "The 5 values agree on its sign. They span 27 kJ/mol, or 8% of ωB97M-V's.", "its_parts_kJ_per_mol": {"ωB97M-V electronic energy": 359.5, "spin–orbit shift": -7.5, "PBE0-D3(BJ) zero-point energy": -16.2, "heating to 298 K": 4.7}, "PBE0-D3(BJ)_entropy_at_298_K_J_per_mol_K": 251, "ωB97M-V_Gibbs_energy_at_1_bar_kJ_per_mol": {"298 K": 266, "500 K": 216, "700 K": 167}, "D3(BJ)_dispersion's_part_of_PBE0's_value_kJ_per_mol": 31.2}, "the_broken_bond_in_PBE0-D3(BJ)": {"ligand": "hmds", "distances_Å": {"W–N": 1.9}, "bond_order": 1.19, "relaxed_force_constant_N_per_m": 414, "ligand's_intrinsic_charge_e": -0.04, "ligand's_Bader_charge_e": -0.21, "electronic_energy_to_part_the_unrelaxed_fragments_kJ_per_mol": 510, "their_relaxation_afterwards_kJ_per_mol": {"the rest": -120, "the ligand": -29}}, "ceilings_on_the_rate": {"method": "A rough ceiling, as no path was searched: the equilibrium constant, times the rate at which the two products would rejoin if every collision of hard spheres 5 Å across did so, and at most kT/h. A barrier to rejoining, a change of spin or the need to line up makes the real rate lower, perhaps by powers of ten. It's the forward rate alone, in the high-pressure limit, so a small molecule at a reactor's pressure can be far slower, and a surface far faster. The rates aren't checked against measurements, and an error of 10 kJ/mol changes one 8-fold at 300 °C. The methods share their entropies, whose error can be tenfold too, and isn't in the spread.", "200 °C": {"log10_of_the_rate_per_s": {"ωB97M-V": -15.0, "PBE0-D3(BJ)": -15.1, "r²SCAN-D4": -17.4, "ωB97M(2)": -18.0, "CCSD(T)": -17.9}, "spread_across_methods_in_powers_of_ten": 3.0, "in_ωB97M-V": {"set_by": "the products' parting", "ΔH_kJ_per_mol": 339, "log10_of_the_prefactor_of_exp(−ΔH/RT)_per_s": 22.5}}, "300 °C": {"log10_of_the_rate_per_s": {"ωB97M-V": -8.5, "PBE0-D3(BJ)": -8.6, "r²SCAN-D4": -10.5, "ωB97M(2)": -11.0, "CCSD(T)": -11.0}, "spread_across_methods_in_powers_of_ten": 2.5, "in_ωB97M-V": {"set_by": "the products' parting", "ΔH_kJ_per_mol": 338, "log10_of_the_prefactor_of_exp(−ΔH/RT)_per_s": 22.3}}, "400 °C": {"log10_of_the_rate_per_s": {"ωB97M-V": -4.0, "PBE0-D3(BJ)": -4.1, "r²SCAN-D4": -5.7, "ωB97M(2)": -6.1, "CCSD(T)": -6.1}, "spread_across_methods_in_powers_of_ten": 2.1, "in_ωB97M-V": {"set_by": "the products' parting", "ΔH_kJ_per_mol": 337, "log10_of_the_prefactor_of_exp(−ΔH/RT)_per_s": 22.2}}}, "species": [{"species": "WF5(hmds)", "name": "(bis(trimethylsilyl)amido)pentafluorotungsten", "formula": "C6H18F5NSi2W", "spin": "singlet", "starts_relaxed": {"by the learned potential": 32, "by DFT, until clearly higher": 2}, "in_PBE0-D3(BJ)": {"bonds_to_the_centre": [{"ligand": "F", "count": 4, "distances_Å": {"W–F": 1.854}, "bond_order": 0.76, "relaxed_force_constant_N_per_m": 432, "ligand's_intrinsic_charge_e": -0.45}, {"ligand": "F", "count": 1, "distances_Å": {"W–F": 1.883}, "bond_order": 0.68, "relaxed_force_constant_N_per_m": 401, "ligand's_intrinsic_charge_e": -0.48}, {"ligand": "hmds", "count": 1, "distances_Å": {"W–N": 1.9}, "bond_order": 1.19, "relaxed_force_constant_N_per_m": 414, "ligand's_intrinsic_charge_e": -0.04}], "angles_degrees": {"F–W–F": [86, 88, 90, 171, 175], "F–W–N": [92, 94, 180]}, "centre's_charge_e": {"intrinsic": 2.32, "Bader": 3.4}, "dipole_moment_D": 6.16, "highest_filled_level_eV": -8.31, "orbital_gap_eV": 4.91, "zero_point_energy_kJ_per_mol": 636.5, "entropy_at_298_K_J_per_mol_K": 651, "strongest_harmonic_infrared_bands_[cm⁻¹,km/mol]": [[620, 214], [666, 370], [784, 254], [878, 302], [920, 455]], "atoms_Å": "W 0.000 0.000 0.000; F 0.450 1.601 -0.818; F 1.269 -0.835 -1.112; F 1.399 0.211 1.195; F -1.207 -0.339 -1.363; F -0.351 -1.668 0.727; C -4.029 2.107 1.217; Si -2.286 2.248 0.552; C -1.404 3.790 1.113; C -2.491 2.285 -1.298; N -1.279 0.846 1.123; Si -1.569 0.306 2.834; C -0.106 -0.578 3.573; C -1.834 1.789 3.943; C -3.030 -0.849 2.779; H -4.564 3.006 0.897; H -4.533 1.253 0.761; H -4.130 2.030 2.297; H -1.321 3.868 2.196; H -1.942 4.669 0.748; H -0.399 3.813 0.688; H -2.980 1.387 -1.676; H -1.559 2.426 -1.841; H -3.143 3.137 -1.515; H 0.146 -1.508 3.069; H 0.783 0.052 3.604; H -0.384 -0.815 4.604; H -0.908 2.361 4.026; H -2.065 1.402 4.940; H -2.634 2.469 3.660; H -2.805 -1.692 2.122; H -3.218 -1.245 3.780; H -3.942 -0.372 2.425"}}, {"species": "WF5", "name": "tungsten pentafluoride", "formula": "F5W", "spin": "doublet", "⟨S²⟩_in_ωB97M-V": 0.752, "starts_relaxed": {"by the learned potential": 16, "by DFT, until clearly higher": 5}, "in_PBE0-D3(BJ)": {"bonds_to_the_centre": [{"ligand": "F", "count": 2, "distances_Å": {"W–F": 1.826}, "bond_order": 0.88, "relaxed_force_constant_N_per_m": 272, "ligand's_intrinsic_charge_e": -0.42}, {"ligand": "F", "count": 2, "distances_Å": {"W–F": 1.882}, "bond_order": 0.73, "relaxed_force_constant_N_per_m": 450, "ligand's_intrinsic_charge_e": -0.5}, {"ligand": "F", "count": 1, "distances_Å": {"W–F": 1.805}, "bond_order": 0.89, "relaxed_force_constant_N_per_m": 545, "ligand's_intrinsic_charge_e": -0.4}], "angles_degrees": {"F–W–F": [90, 109, 125, 126, 179]}, "centre's_charge_e": {"intrinsic": 2.25, "Bader": 3.08}, "centre's_intrinsic_spin_population": 0.84, "dipole_moment_D": 0.73, "highest_filled_level_eV": -6.92, "orbital_gap_eV": 3.11, "zero_point_energy_kJ_per_mol": 27.9, "entropy_at_298_K_J_per_mol_K": 373, "strongest_harmonic_infrared_bands_[cm⁻¹,km/mol]": [[194, 22], [647, 177], [663, 285], [748, 157], [760, 21]], "atoms_Å": "W 0.000 0.000 0.000; F -0.777 -0.632 -1.526; F -0.736 -1.440 0.963; F 1.660 -0.736 0.181; F 0.746 1.425 -0.978; F -0.762 1.170 1.144"}}, {"species": "hmds", "name": "bis(trimethylsilyl)aminyl radical", "formula": "C6H18NSi2", "smiles": "C[Si](C)(C)[N][Si](C)(C)C", "spin": "doublet", "⟨S²⟩_in_ωB97M-V": 0.754}], "notes_on_the_results": {"doubts": ["ωB97M-V's reaction energy is 27 kJ/mol below CCSD(T)'s 386 (both electronic), so the main value is unsure."]}, "run_times": ["search over shapes, conformers and spins, with the learned potential OrbMol-v2, 3 runs (6 to 33 atoms): 25 to 314 s each on 4 vCPUs (AMD EPYC, Intel Xeon).", "PBE0-D3(BJ) relaxations and vibrations, in the DFT code (33 atoms): 909 s on 16 vCPUs (AMD EPYC).", "single points in four functionals, with PBE0's charges and bond orders, in the DFT code (33 atoms): 313 s on 16 vCPUs (AMD EPYC).", "PBE0-D3(BJ) relaxations and vibrations, in the DFT code (6 atoms): 1,628 s on 4 vCPUs (AMD EPYC).", "single points in four functionals, with PBE0's charges and bond orders, in the DFT code (6 atoms): 118 s on 4 vCPUs (AMD EPYC).", "PBE0-D3(BJ) relaxations and vibrations, in the DFT code (27 atoms): 251 s on 8 vCPUs (AMD EPYC).", "single points in four functionals, with PBE0's charges and bond orders, in the DFT code (27 atoms): 218 s on 8 vCPUs (AMD EPYC).", "PBE0 single points without and with spin–orbit coupling, in the DFT code (33 atoms): 43 s on 16 vCPUs (AMD EPYC).", "CCSD(T) in a triple-zeta basis, and MP2 in a quadruple-zeta one, in the DFT code, 2 runs (27 to 33 atoms): 80 to 135 s each on one H200.", "PBE0 single points without and with spin–orbit coupling, in the DFT code (6 atoms): 35 s on 4 vCPUs (AMD EPYC).", "CCSD(T) in a triple-zeta basis, and MP2 in a quadruple-zeta one, in the DFT code (6 atoms): 285 s on 16 vCPUs (AMD EPYC).", "PBE0 single points without and with spin–orbit coupling, in the DFT code (27 atoms): 136 s on 8 vCPUs (AMD EPYC).", "PBE0-D3(BJ) single points of the two unrelaxed fragments, in the DFT code (6 atoms): 21 s on 16 vCPUs (AMD EPYC)."]}